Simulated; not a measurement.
{"formula": "Sr2Fe2O5", "space_group": "Ima2", "property": "effective masses", "method": {"name": "r²SCAN+U without spin–orbit coupling or phonons, as the bare bands' conductivity masses, averaged over each edge's carriers at 300 K", "program": "The DFT code and BoltzTraP2 26.3.1"}, "notes": ["A carrier's mass is the harmonic mean over directions.", "The distance to the next band is the least at one k-point, among the states within 0.1 eV of the edge.", "The moments are held in their order, which a real crystal may have lost at 300 K. Another order, even of nearly the same energy, can halve or double a heavy mass.", "Values are capped at 50 mₑ. A heavier mass is only rough, and the interpolation's noise can make it far too light.", "These masses can depend strongly on the U, and with the same U two codes differed by a quarter in one of our tests. Real carriers in such a crystal may hop as small polarons, which are left out.", "The remaining notes are on the crystal's structure and ground state.", "In our tests on oxides, the gap in r²SCAN with a U missed measured ones by 0.5 eV on average, and was about as often too wide as too narrow.", "r²SCAN+U can choose the wrong magnetic order, or give one to a crystal that really has none."], "caution": "Some of these results are doubtful; see the notes after them.", "values": {"electron_mass_mₑ": 14, "electron_masses_by_direction_mₑ": {"along a": 10, "along c": 11, "along b": 42}, "electron_density_of_states_mass_mₑ": 13, "effective_density_of_conduction_states_at_300_K_per_cm3": 1.2e+21, "distance_to_the_next_conduction_band_of_its_spin_eV": 0.0, "hole_mass_mₑ": 0.74, "hole_masses_by_direction_mₑ": {"along c": 0.4, "along b": 0.63, "along a": "over 50"}, "hole_density_of_states_mass_mₑ": 1.9, "effective_density_of_valence_states_at_300_K_per_cm3": 6.8e+19, "distance_to_the_next_valence_band_of_its_spin_eV": 0.0}, "structure": {"cell": {"a": 15.473, "b": 5.708, "c": 5.543}, "sites": [["Sr", "8c", 0.1087, 0.017, 0], ["Fe", "4a", 0, 0, 0.4953], ["Fe", "4b", 0.25, 0.5683, 0.0356], ["O", "4b", 0.25, 0.6408, 0.3698], ["O", "8c", 0.0086, 0.7474, 0.2468], ["O", "8c", 0.1397, 0.0514, 0.4808]], "relaxed_in": "r²SCAN+U (U = 2.5 eV on Fe)", "starting_structure": "a calculated one from the Materials Project"}, "ground_state": {"method": "r²SCAN+U", "program": "dft", "energy_above_hull_meV_per_atom": 0, "magnetic_order": "antiferromagnetic"}, "notes_on_the_results": {"notes": ["Holes: 0.40 mₑ along c, 0.63 along b and over 4200 along a, with a harmonic mean of 0.74. Their density-of-states mass, with all bands and valleys, is 1.93 mₑ. Two bands of one spin meet at the edge.", "The magnetic cell is twice as large as the crystal's primitive cell. That folds the bands, so the next band can be the same one, brought from another wavevector."], "on_the_method": {"known_error": "We have no test on magnets or on bands as narrow as its electrons', whose masses depend strongly on the functional and the U, and whose real carriers often hop as small polarons."}}, "run_times": {"this_property": ["r²SCAN+U single point with band energies, 9 runs (36 atoms, 80 k-points, spin-polarised): from 58 s (bands at 1 k-point) to 3.5 min (bands at 160 k-points) on 16 vCPUs (AMD EPYC), summing to 26 min.", "BoltzTraP2, band interpolation and Boltzmann transport (36 atoms, 32 bands, 455 irreducible k-points): 15 s on 4 vCPUs (Intel Xeon).", "Together these used 7.0 vCPU-hours."]}}